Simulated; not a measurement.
{"formula": "GdAg6O8Cl", "space_group": "Fm-3m", "property": "optical response and colour of a metal", "method": {"name": "r²SCAN", "program": "dft", "known_error": "In our tests on 21 metals, its reflectance near 633 nm missed the measured one by 4 percentage points in the median, but by 19 to 28 in copper, TiN and AuAl₂, and in an earlier test by 38 in VN."}, "notes": ["The spectrum is that of independent particles, without local fields or spin–orbit coupling. The free electrons' damping isn't calculated, but taken as 0.1 eV. The transitions between bands are smeared by 0.1 eV, and their lifetimes, which would smooth peaks and dips, are left out.", "A reflectance is a flat surface's at normal incidence, and the colour is that of its mirror reflection in daylight. They and ε are means over polarisations. The film is free-standing and has that mean ε, and the sunlight is AM1.5G. The sphere is far smaller than the wavelength, and a value for a range is a mean over photon energy. The dip is the lowest clear local minimum from 390 to 750 nm, and its place is only rough.", "r²SCAN puts the filled d bands of Ag too high, so any transitions from them begin too low, in a true metal by some tenths of an eV. These are the figures of the magnetic order that is given, and can change much with that order. The plasma energy and colour can be far off if the moments are false. r²SCAN misplaces the f levels of Gd, so the transitions from or to them are unreliable.", "The lowest plasmon is taken as the first energy at which ε₁ rises through zero with an ε₂ under 2, or under 5 if that zero is sharp.", "The remaining notes are on the crystal's structure and ground state.", "Without a U, r²SCAN can turn an insulating oxide or halide with moments into a metal.", "r²SCAN can choose the wrong magnetic order in a metal."], "caution": "The crystal's structure or ground state is in some doubt; see the notes after the results.", "structure": {"cell": {"a": 9.927}, "sites": [["Ag", "24d", 0, 0.25, 0.25], ["Gd", "4a", 0, 0, 0], ["Cl", "4b", 0.5, 0.5, 0.5], ["O", "32f", 0.1403, 0.1403, 0.1403]], "relaxed_in": "r²SCAN", "starting_structure": "a guess, made by putting other elements into another crystal's structure, and relaxing or resizing it with learned potentials"}, "values": {"unscreened_plasma_energy_of_free_electrons_eV": 2.26, "lowest_plasmon_eV": null, "interband_onset_eV": null, "reflectance_percent": {"450 nm": 28, "550 nm": 33, "633 nm": 16, "650 nm": 18}, "permittivity_at_633_nm": {"ε1": 4.0, "ε2": 2.7}, "dip_in_reflectance": {"wavelength_nm": 630, "reflectance_percent": 16}, "interband_ε2": {"0.5 eV": 5.2, "0.75 eV": 6.4, "1 eV": 4.3, "1.25 eV": 2.6, "1.5 eV": 4.0, "2 eV": 2.5, "3 eV": 6.1, "5 eV": 2.0}, "colour_CIELAB": {"L*": 61, "a*": -15, "b*": 3, "C*": 15}, "sunlight_absorbed_by_an_opaque_piece_percent": 70, "daylight_through_a_10_nm_film_percent": 54, "absorption_of_a_small_sphere_in_water_um2_per_um3": {"400 to 700 nm": 18, "700 to 1350 nm": 12}, "mean_interband_ε2_from_800_to_2500_nm": 4.3}, "ground_state": {"method": "r²SCAN", "program": "dft", "energy_above_hull_meV_per_atom": 0, "magnetic_order": "ferromagnetic", "kind_of_order_is_decided_in_this_method": false}, "notes_on_the_results": {"notes": ["The mean ε₁ first rises through zero at 1.12 eV, but with an ε₂ of 3.4 that is too damped to count as a plasmon. With such a loss a zero counts only if its width is under a fifth of its energy, and this one's width is 0.40 eV. The mean ε has no plasmon up to 24 eV.", "Up to 8 eV, the mean ε₂ of the transitions between bands has 6 peaks, of which the lowest in energy and the most prominent are 5.8 at 1.7 eV, 9.1 at 2.3 eV, 7.2 at 2.9 eV and 6.6 at 3.5 eV. It is already over 1 at 0.3 eV, the lowest energy that is looked at, so no onset is given.", "Between 0.5 and 5 eV, a small sphere of it in water absorbs with its most prominent peak at 3.64 eV, where its cross-section for each volume is 58 μm² per μm³ and ε is −0.28 + 4.3i. The sphere's plasmon needs ε₁ near −3.5 and a small ε₂.", "The remaining notes are on the crystal's structure and ground state.", "The magnetic order is undecided, since the lowest states are too close to rank with confidence."]}, "run_times": {"this_property": ["r²SCAN single point with independent-particle optics (16 atoms, 8×8×8 k-mesh, 185 bands, k·p interpolation between the k-points, spin-polarised): 33 s on 16 vCPUs (AMD EPYC)."]}}